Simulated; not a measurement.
{"formula": "PbMoO4", "space_group": "I4_1/a", "property": "relaxed structure and ground state", "method": {"name": "optB86b-vdW", "program": "VASP 6.6.1", "in_general": "The crystal is relaxed with density functional theory in VASP, a plane-wave PAW code, using optB86b-vdW, a nonlocal van der Waals functional, with spin. DFT starts from a learned potential's guess (PET-MAD or PET-OMat) where that lies near the starting structure, and from the starting structure too where the guess goes far. A few collinear magnetic orders are tried wherever a moment survives, and the relaxation keeps the starting symmetry unless such an order lowers it. All this is at 0 K, for perfectly ordered crystals, without zero-point energy, spin–orbit coupling or a Hubbard U. VASP gives the energies, forces and stresses, and our own optimiser moves the atoms and the cell, with the stress corrected for the finite cutoff.", "caveats": ["Spin–orbit coupling, which is left out, may narrow this gap. In our tests on 186 insulators with lead, pooled over methods from PBE and r²SCAN to hybrids and G₀W₀, it took 0.3 eV off the gap in the median, and up to 1.4."]}, "values": {"volume_Å3_per_atom": 15.01, "density_g_per_cm3": 6.77, "formation_energy_eV_per_atom": -1.955, "band_gap_eV": 2.64, "least_direct_gap_eV": 2.77, "magnetic_order": "none"}, "structure": {"origin_choice": 2, "cell": {"a": 5.455, "c": 12.103}, "sites": [["Pb", "4a", 0, 0.25, 0.125], ["Mo", "4b", 0, 0.25, 0.625], ["O", "16f", 0.1397, 0.0156, 0.7065]], "relaxed_in": "optB86b-vdW", "starting_structure": "a measured one from the Crystallography Open Database", "before_relaxation": {"space_group": "I4_1/a", "origin_choice": 2, "cell": {"a": 5.431, "c": 12.106}, "sites": [["Pb", "4a", 0, 0.25, 0.125], ["Mo", "4b", 0, 0.25, 0.625], ["O", "16f", 0.1366, 0.0148, 0.7061]]}}, "measured": ["Measured at an unlisted temperature: a = 5.431 Å and c = 12.106 Å (Leciejewicz, Zeitschrift für Kristallographie 121, 158, 1965; COD 9008105). The relaxed volume is 0.9% larger. In the measured cell, the relaxed fractional coordinates put every atom within 0.02 Å of its measured place."], "notes_on_the_results": {"notes": ["Relaxed PbMoO₄: space group I4_1/a, 12 atoms in the primitive cell, 15.01 Å³ per atom, 6.77 g/cm³", "Neighbours: Pb has 8 O (4 at 2.61 and 4 at 2.63 Å) [PbO₈ triangular dodecahedron]. Mo has 4 O at 1.79 Å [MoO₄ tetrahedron]. O has 1 Mo at 1.79 Å and 2 Pb at 2.61 and 2.63 Å. The shortest Pb–Mo distance is 3.86 Å.", "Formation energy: −1.955 eV per atom, from fcc Pb (space group Fm-3m), bcc Mo (space group Im-3m) and O₂ molecules.", "Magnetism: no moments survive from a start with parallel spins.", "Band gap (optB86b-vdW): 2.64 eV, indirect, from a point near k = (0.33, 0.41, 0) to a point near k = (0.47, 0.03, 0.08). The least direct gap is 2.77 eV, at a point near k = (0.47, 0.02, 0). Spin–orbit coupling, which is left out, may narrow this gap. In our tests on 186 insulators with lead, pooled over methods from PBE and r²SCAN to hybrids and G₀W₀, it took 0.3 eV off the gap in the median, and up to 1.4. Here k is in the reciprocal axes of the conventional cell."]}, "run_times": {"this_calculation": ["VASP, optB86b-vdW single point (12 atoms, 32 k-points, spin-polarised, light settings): 68 s on 16 vCPUs (AMD EPYC).", "The learned potential PET-OMat, finite-difference Hessian to precondition DFT's relaxation, 2 runs (12 atoms): 10 s each on 4 vCPUs (AMD EPYC).", "VASP, optB86b-vdW relaxation, 2 runs (12 atoms): 3.4 min (128 k-points, 3 steps) and 38 min (32 k-points, 4 steps) on 16 vCPUs (AMD EPYC).", "VASP, optB86b-vdW single point with band energies (12 atoms, 75 k-points, bands at 93 k-points): 2.7 min on 16 vCPUs (AMD EPYC).", "Together these used 12 vCPU-hours."]}}